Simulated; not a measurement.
{"formula": "Sr4MgAg3", "space_group": "Pmm2", "property": "electric field gradients and quadrupole couplings", "method": {"name": "r²SCAN", "program": "dft", "known_error": "In our tests on 74 crystals, 83 quadrupole couplings of various elements lay typically 10% from the measured ones, and within 25% four times in five, though small ones can be far off."}, "notes": ["The gradients are for atoms at rest. Vzz is the tensor's principal value of largest size. A coupling is the size of eQVzz/h, for the isotope's tabulated quadrupole moment Q (Stone, IAEA, INDC(NDS)-0833, 2021). A site's number counts its element's sites in the structure's order."], "caution": "Some of these results are doubtful; see the notes after them.", "values": {"sites": {"Sr1": {"Vzz_1e21_V_per_m2": 1.37, "asymmetry": 0.6, "isotope": "87Sr", "quadrupole_coupling_size_MHz": 10.1, "highest_NQR_line_MHz": 1.63}, "Sr2": {"Vzz_1e21_V_per_m2": 1.2, "asymmetry": 0.72, "isotope": "87Sr", "quadrupole_coupling_size_MHz": 8.86, "highest_NQR_line_MHz": 1.41}, "Sr3": {"Vzz_1e21_V_per_m2": -0.81, "asymmetry": 0.59, "isotope": "87Sr", "quadrupole_coupling_size_MHz": 5.97, "highest_NQR_line_MHz": 0.967}, "Sr4": {"Vzz_1e21_V_per_m2": -0.3, "asymmetry": 0.44, "isotope": "87Sr", "quadrupole_coupling_size_MHz": 2.23, "highest_NQR_line_MHz": 0.366}, "Mg": {"Vzz_1e21_V_per_m2": 0.93, "asymmetry": 0.38, "Vzz_axis": "along a", "isotope": "25Mg", "quadrupole_coupling_size_MHz": 4.49, "highest_NQR_line_MHz": 1.31}, "Ag1": {"Vzz_1e21_V_per_m2": 4.92, "asymmetry": 0.09}, "Ag2": {"Vzz_1e21_V_per_m2": -4.68, "asymmetry": 0.97}, "Ag3": {"Vzz_1e21_V_per_m2": 5.03, "asymmetry": 0.71}}}, "structure": {"cell": {"a": 4.567, "b": 4.775, "c": 12.268}, "sites": [["Sr", "1a", 0, 0, 0], ["Sr", "1b", 0, 0.5, 0.2683], ["Sr", "1c", 0.5, 0, 0.4773], ["Sr", "1d", 0.5, 0.5, 0.7812], ["Mg", "1a", 0, 0, 0.6904], ["Ag", "1b", 0, 0.5, 0.564], ["Ag", "1c", 0.5, 0, 0.199], ["Ag", "1d", 0.5, 0.5, 0.0675]], "relaxed_in": "r²SCAN", "starting_structure": "a calculated one from the Alexandria database"}, "ground_state": {"method": "r²SCAN", "program": "dft", "energy_above_hull_meV_per_atom": 26, "magnetic_order": "none"}, "notes_on_the_results": {"notes": ["At Sr1, Sr2, Sr3, Sr4, Ag1, Ag2 and Ag3, a coarser mesh of k-points may change the gradient by up to a quarter, or by 0.04 × 10²¹ V/m² where it is small.", "Where the asymmetry is near 1, Vzz's sign and axis say little."]}, "run_times": {"this_property": ["r²SCAN single point with electric field gradients, 2 runs (8 atoms): 20 s (704 k-points) and 33 s (1,540 k-points) on 16 vCPUs (AMD EPYC)."]}}